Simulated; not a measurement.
{"formula": "Sr2NiPtO6", "space_group": "C2/m", "property": "relaxed structure and formation energy", "method": {"name": "r²SCAN+U (U = 2.4 eV on Ni)", "program": "our DFT code", "known_error": "On oxides and halides with a U in our tests, it missed measured formation enthalpies by 0.03 eV per atom and volumes by 1% on average. Its competing phases and elements may have used any of our builds. Put on one zero, their energies agreed within 0.13 meV per atom in nine of ten, but about one magnetic run in fifty ended in another state."}, "notes": ["A learned potential took the relaxation's first steps, and DFT finished it. No distortion of lower symmetry was looked for, except any that an order of spins or orbitals brings, so the crystal may be unstable against one.", "The values with spin–orbit coupling rest on a further run, with no atom moved and the spins started along c. All the others leave it out. In our tests on six compounds, our DFT code and VASP differed by 0.01 eV per atom on average in the coupling's effect on the formation energy.", "The hull is built from a list of measured and predicted phases of these elements, in the same method. Most of those were relaxed by a learned potential and then loosely by DFT, which in a few left the potential's cell as it was.", "The energies of the metals with a U, and of O₂, F₂ and Cl₂, each have a shift that is fitted to measured formation enthalpies.", "The states at the Fermi level are averaged over about 0.1 eV.", "A label such as O1 counts that element's sites, in the structure's order.", "The formation energy is relative to fcc Sr (ferromagnetic in r²SCAN, unlike the real metal; the moments lower that metal by about 8 meV per Sr atom), Ni's fitted energy, fcc Pt and O₂'s fitted energy.", "Our list of phases has no other structure of this formula, so none was compared.", "The magnetic orders were compared without spin–orbit coupling, which is strong on Pt, and can change which is lowest.", "r²SCAN+U can choose the wrong magnetic order, or give one to a crystal that really has none."], "caution": "Some of these results are doubtful; see the notes after them.", "values": {"formation_energy_eV_per_atom": -1.798, "energy_above_hull_meV_per_atom": 42, "band_gap_eV": 0.0, "states_at_fermi_level_per_eV_per_atom": 0.36, "unenhanced_sommerfeld_coefficient_mJ_per_K2_per_mol_of_atoms": 0.85, "density_g_per_cm3": 7.12, "volume_Å3_per_atom": 12.25, "magnetic_order": "ferromagnetic", "kind_of_order_is_decided_in_this_method": false, "net_moment_μB_per_formula_unit": 4.0, "formation_energy_with_spin_orbit_eV_per_atom": -1.818, "band_gap_with_spin_orbit_eV": 0.0, "states_at_fermi_level_with_spin_orbit_per_eV_per_atom": 0.37, "dimensions_of_bonding": 3, "is_polar": false, "nearest_neighbours_Å": {"Pt–O": 1.95, "Ni–O": 2.02, "Sr–O": 2.49}, "neighbours": {"Sr": "11 O at 2.49 to 2.99 Å [1 more O at 3.16 Å]", "Ni": "6 O (2 at 2.02 and 4 at 2.04 Å) [NiO₆ octahedron]", "Pt": "6 O at 1.95 Å [PtO₆ octahedron]", "O1": "1 Pt at 1.95 Å, 1 Ni at 2.02 Å (Pt–O–Ni 159°) and 3 Sr (1 at 2.49 and 2 at 2.80 Å)", "O2": "1 Pt at 1.95 Å, 1 Ni at 2.04 Å (Pt–O–Ni 165°) and 4 Sr (2 at 2.59 to 2.60 and 2 at 2.98 to 2.99 Å)"}, "shortest_distances_of_other_pairs_Å": {"Sr–Ni": 3.39, "Sr–Pt": 3.4, "Sr–Sr": 3.9, "Ni–Pt": 3.91}, "lowest_mixture_of_other_formulas": [{"formula": "SrNiO3", "space_group": "Pnma", "share_of_atoms": 0.5, "formation_energy_eV_per_atom": -1.87, "structure_is_from": "our own calculations"}, {"formula": "SrPtO3", "space_group": "Cmcm", "share_of_atoms": 0.5, "formation_energy_eV_per_atom": -1.81, "structure_is_by_analogy": true}], "energy_above_that_mixture_meV_per_atom": 42}, "structure": {"cell": {"a": 9.639, "b": 5.543, "c": 5.65, "beta": 125.75}, "sites": [["Sr", "4i", 0.2508, 0, 0.747], ["Ni", "2a", 0, 0, 0], ["Pt", "2d", 0, 0.5, 0.5], ["O", "4i", 0.2547, 0, 0.191], ["O", "8j", 0.0337, 0.2539, 0.2913]], "relaxed_in": "r²SCAN+U (U = 2.4 eV on Ni)", "before_relaxation": {"source": "a calculated one from the Open Quantum Materials Database", "space_group": "P-1", "cell": {"a": 5.533, "b": 5.535, "c": 5.553, "alpha": 61.35, "beta": 60.45, "gamma": 60.59}, "sites": [["Sr", "2i", 0.25, 0.2455, 0.252], ["Ni", "1a", 0, 0, 0], ["Pt", "1h", 0.5, 0.5, 0.5], ["O", "2i", 0.2102, 0.7681, 0.297], ["O", "2i", 0.2496, 0.6806, 0.814], ["O", "2i", 0.2969, 0.2097, 0.7147]]}}, "notes_on_the_results": {"notes": ["The crystal's relaxation began in space group P-1 with 10 atoms in the primitive cell, and ended within 0.03 Å of the higher symmetry of space group C2/m.", "Through its 11 O, Sr shares faces with 4 Sr, 3 Ni and 3 Pt, edges with 2 Sr, 1 Ni and 1 Pt, and corners with 10 Sr. Through its 6 O, Ni shares faces with 6 Sr, edges with 2 Sr, and corners with 6 Pt. Through its 6 O, Pt shares faces with 6 Sr, edges with 2 Sr, and corners with 6 Ni.", "The magnetic order is undecided, since the lowest states are too close to rank with confidence.", "Occupations of the d shells' natural orbitals, out of 1 for each spin, with U = 2.4 eV on Ni: Ni, majority 1.00 × 3, 0.98 × 2 and minority 0.99, 0.98 × 2, 0.15, 0.14.", "The electrons with a U may settle in several states, and this is the lowest that a search found in this cell.", "The crystal comes out as a metal with its U, which suits insulators: a U favours moments, and an order of charges or orbitals that would open a gap can be missed."]}, "run_times": {"relaxation_and_ground_state": ["The learned potential PET-OMat, first guess at the structure, which DFT may not use (10 atoms): 11 s on 4 vCPUs (AMD EPYC).", "Our DFT code, r²SCAN+U single point, 5 runs (10 atoms): from 14 s to 24 s (both of those: 4×4×4 k-mesh, spin-polarised) on 4 vCPUs (AMD EPYC), summing to 86 s.", "Our DFT code, r²SCAN+U single point, 15 runs (spin-polarised): from 10 s (10 atoms, 192 k-points, light settings) to 33 s (40 atoms, 48 k-points, light settings) on 16 vCPUs (AMD EPYC), summing to 3.9 min.", "Our DFT code, r²SCAN+U search for the lowest filling of the orbitals, 3 runs (spin-polarised, light settings): from 14 s (10 atoms, 3×3×3 k-mesh) to 2.6 min (20 atoms, 12 k-points) on 4 vCPUs (AMD EPYC), summing to 3.2 min.", "Our DFT code, r²SCAN+U relaxation, 12 runs: from 23 s (10 atoms, 7×7×7 k-mesh, 8 steps) to 3.1 min (20 atoms, 405 k-points, spin-polarised, 3 steps) on 16 vCPUs (AMD EPYC), summing to 24 min.", "Our DFT code, r²SCAN+U single point with band energies, 2 runs (10 atoms, 9×9×9 k-mesh, spin-polarised): 36 s (bands at 51 k-points) and 53 s (bands at 868 k-points) on 16 vCPUs (AMD EPYC).", "Our DFT code, r²SCAN+U single point with density of states (10 atoms, 6×6×6 k-mesh, 12×12×12 k-mesh for the density of states, spin-polarised): 28 s on 16 vCPUs (AMD EPYC).", "Our DFT code, r²SCAN+U+SOC single point with density of states (10 atoms, 6×6×6 k-mesh, 12×12×12 k-mesh for the density of states): 1.9 min on 16 vCPUs (AMD EPYC).", "Together these used 8.8 vCPU-hours."]}}